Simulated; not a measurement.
{"formula": "ZnSnAs2", "space_group": "I-42d", "property": "the gap and the moments in a hybrid functional", "method": {"name": "a hybrid functional, starting from the crystal as relaxed in r²SCAN+rVV10", "program": "dft", "settings": {"hybrid": "PBE0"}, "run_in": "PBE0", "as_run": ["The DFT code calculated the crystal as relaxed in r²SCAN+rVV10, with no atom moved, in PBE0, which has 25% exact exchange at every range, with the rest of exchange and correlation from PBE."], "in_general": "Bands and any moments are made self-consistent in the hybrid from the ground state's magnetic order, with atoms held and without spin–orbit coupling. The less a crystal screens, the more exact exchange it needs. In our tests against 125 nonmagnetic solids' measured gaps, HSE06 was mostly nearer where PBE0 gave under 5 eV, which averaged 0.5 too wide. PBE0 was nearer above. Beyond 6.5 eV both fell short. The DFT code gives the levels and the moments, and our own scripts find the band edges among them."}, "notes": ["The DFT code calculated the crystal as relaxed in r²SCAN+rVV10, with no atom moved, in PBE0, which has 25% exact exchange at every range, with the rest of exchange and correlation from PBE."], "values": {"band_gap_by_PBE0_in_eV": 1.31}, "structure": {"cell": {"a": 5.84, "c": 11.715}, "sites": [["Zn", "4a", 0, 0, 0], ["Sn", "4b", 0, 0, 0.5], ["As", "8d", 0.2262, 0.25, 0.125]], "relaxed_in": "r²SCAN+rVV10", "starting_structure": "a measured one from the Crystallography Open Database"}, "notes_on_the_results": {"notes": ["Band gap (PBE0): 1.31 eV, direct, at Γ. r²SCAN+rVV10's own gap is 0.37 eV, and direct."]}, "run_times": {"this_calculation": ["PBE0 single point (8 atoms, 75 k-points): 69 s on 16 vCPUs (Intel Xeon).", "PBE0 single point with band energies (8 atoms, 75 k-points, bands at 2 k-points): 48 s on 16 vCPUs (Intel Xeon).", "Together these used 31 vCPU-minutes."]}}